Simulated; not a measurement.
{"material": "amorphous Al₀.₅Zr₀.₅O₁.₅N₀.₁₇ on GaN", "family": "amorphous insulators on GaN and silicon carbide", "design": {"channel": "GaN", "host": "Zr", "guest": "Al", "share": 0.5, "nitrogen": 0.1}, "what": "one cell of amorphous Al₀.₅Zr₀.₅O₁.₅N₀.₁₇", "formula": "Al21Zr21N7O63", "method": "Quenched from the melt with the learned potential PET-MAD, which also gave the vibrations, and relaxed with its cell in r²SCAN (our DFT code). The gap with vibrations is from one snapshot, so its difference from the gap at rest is noisy. A gap is at Γ. It passes over one filled level for every 20 anions, and up to as many empty ones that are spread over fewer than ten atoms. The optical permittivity is from r²SCAN in VASP.", "check_against_measurements": {"summary": "Barriers for holes were compared with 18 photoemission values from three groups, mostly of simple oxides on GaN. A change of insulator within one group's values was 0.63 eV off, against 1.03 eV for predicting no change, but among the metal oxides alone it was hardly better than predicting no change. Barriers for electrons failed the same check (1.6 eV off, no better than no change), and oxynitrides, the interface's own dipole and the other properties are unchecked.", "properties": {"barrier for holes": {"bar": "missed, with an error in a change of 0.63 eV, where 0.5 was allowed and predicting no change gives 1.03", "least_change_taken_as_resolved": "0.65 eV"}}, "failed": {"barrier for electrons": "an error in a change of 1.63 eV, against a bar of 0.50 and 1.60 for predicting no change"}}, "known_limit": "Against 12 measured cases on GaN and SiC, ten of this method's conduction edges were within about 0.8 eV, as often high as low. MgO's was about 3 eV too low, and that of an oxide of Al and Ti 1.5 eV too high. So a change in the barrier for electrons between insulators was no better than predicting none.", "caveats": ["By our own rule, a cell is partly crystallised if its cations' strongest Bragg peak is over half a perfect crystal's. Glassy ones have 0.15 to 0.4 of it, and some lie between.", "The hybrid's gaps of these glasses can miss those of real films by about 2 eV either way. Silica's is 9.9 eV against a measured 8.9 (Afanas'ev and Stesmans, 2000), and MgO's barriers on GaN are 2.3 eV for holes and 0.1 for electrons, against a measured 1.2 and 2.8 (Supardan and colleagues, 2019)."], "quench_ps": 13.8, "partly_crystallised": false, "density_g_cm3": 4.416, "optical_permittivity_zz": 4.038, "gap_ev": {"r2scan": 3.65, "hse06": 4.578, "dielectric_dependent_pbe0": 5.316, "dielectric_dependent_pbe0_with_vibrations": 5.307}, "cations": {"Al": {"anions_around": 4.524, "median_bond_angstrom": 1.809}, "Zr": {"anions_around": 6.762, "median_bond_angstrom": 2.169}}, "largest_force_left_ev_angstrom": 0.038, "structure_from_learned_potential": {"lattice_angstrom": [[11.067, 0.0, 0.0], [0.0, 11.067, 0.0], [0.0, 0.0, 11.067]], "sites_fractional": [["O", 0.5727, 0.9842, 0.0447], ["O", 0.5223, 0.3377, 0.3153], ["O", 0.8408, 0.359, 0.4676], ["O", 0.2394, 0.2638, 0.1406], ["Al", 0.3022, 0.4452, 0.7567], ["Al", 0.9574, 0.5782, 0.658], ["Al", 0.0206, 0.1785, 0.7678], ["Zr", 0.8905, 0.4635, 0.1384], ["O", 0.2829, 0.3809, 0.9061], ["O", 0.5239, 0.8278, 0.8776], ["N", 0.7851, 0.1345, 0.368], ["Zr", 0.8363, 0.5579, 0.4243], ["O", 0.6662, 0.8365, 0.1979], ["O", 0.7948, 0.8811, 0.6457], ["O", 0.9275, 0.5036, 0.7974], ["Zr", 0.9597, 0.0906, 0.2393], ["Al", 0.8911, 0.2139, 0.5236], ["O", 0.701, 0.6555, 0.8203], ["N", 0.8141, 0.0517, 0.1059], ["Al", 0.3788, 0.1694, 0.6683], ["O", 0.1607, 0.9218, 0.6088], ["Al", 0.6626, 0.2689, 0.6537], ["O", 0.6324, 0.2046, 0.1773], ["Al", 0.4241, 0.9623, 0.1096], ["O", 0.28, 0.6055, 0.2512], ["O", 0.5435, 0.4661, 0.9023], ["Al", 0.2273, 0.9583, 0.763], ["O", 0.2168, 0.1659, 0.5862], ["O", 0.4773, 0.2656, 0.984], ["O", 0.7502, 0.4767, 0.2808], ["O", 0.7651, 0.7245, 0.4192], ["O", 0.3855, 0.8197, 0.1505], ["O", 0.7701, 0.1514, 0.6266], ["Al", 0.2062, 0.838, 0.4676], ["O", 0.1092, 0.7633, 0.3604], ["O", 0.4649, 0.0466, 0.245], ["N", 0.8889, 0.7889, 0.0386], ["O", 0.5709, 0.7677, 0.6379], ["O", 0.0351, 0.4645, 0.0232], ["Zr", 0.4457, 0.66, 0.1816], ["Zr", 0.186, 0.1918, 0.9814], ["Zr", 0.4269, 0.6888, 0.5407], ["O", 0.6328, 0.9367, 0.4071], ["Zr", 0.3786, 0.0358, 0.4054], ["O", 0.5826, 0.6699, 0.0496], ["N", 0.8853, 0.9231, 0.3144], ["O", 0.1107, 0.6926, 0.0973], ["O", 0.1981, 0.9953, 0.3961], ["Zr", 0.2164, 0.7001, 0.7301], ["O", 0.6905, 0.2028, 0.9284], ["Zr", 0.6902, 0.8188, 0.0119], ["Al", 0.0665, 0.4471, 0.8585], ["Zr", 0.1368, 0.5759, 0.3758], ["O", 0.7853, 0.4786, 0.999], ["O", 0.4521, 0.1435, 0.5279], ["O", 0.3533, 0.8185, 0.694], ["O", 0.4282, 0.5184, 0.492], ["Zr", 0.9821, 0.7955, 0.215], ["Al", 0.1216, 0.0553, 0.5236], ["O", 0.0629, 0.2901, 0.8697], ["Zr", 0.4238, 0.3452, 0.4682], ["Zr", 0.1979, 0.5397, 0.0884], ["O", 0.4086, 0.4289, 0.1444], ["Al", 0.7262, 0.7351, 0.6739], ["O", 0.8055, 0.6082, 0.6134], ["O", 0.1484, 0.4487, 0.7022], ["O", 0.1457, 0.0884, 0.8176], ["Zr", 0.8119, 0.9645, 0.4722], ["O", 0.965, 0.0649, 0.5227], ["N", 0.3797, 0.0361, 0.7675], ["O", 0.2333, 0.6823, 0.533], ["Zr", 0.9335, 0.9838, 0.9827], ["Al", 0.7717, 0.011, 0.7495], ["O", 0.7776, 0.9215, 0.8867], ["O", 0.7112, 0.3813, 0.7621], ["Al", 0.7555, 0.2033, 0.0703], ["O", 0.3708, 0.8586, 0.4554], ["O", 0.2056, 0.3905, 0.4494], ["O", 0.3414, 0.3293, 0.6533], ["Al", 0.7729, 0.5078, 0.8418], ["Al", 0.1606, 0.3245, 0.5912], ["Zr", 0.5101, 0.0904, 0.8963], ["Al", 0.4155, 0.4251, 0.9876], ["Al", 0.1798, 0.3004, 0.2987], ["Al", 0.4923, 0.8955, 0.7315], ["O", 0.6099, 0.0083, 0.7529], ["O", 0.0057, 0.5471, 0.5088], ["O", 0.1574, 0.5847, 0.8846], ["Zr", 0.6772, 0.024, 0.2375], ["Al", 0.6028, 0.3234, 0.8716], ["O", 0.0607, 0.2042, 0.3392], ["O", 0.6088, 0.3276, 0.518], ["Zr", 0.0365, 0.724, 0.9231], ["N", 0.158, 0.8384, 0.8624], ["N", 0.3768, 0.5896, 0.7382], ["O", 0.532, 0.2346, 0.7515], ["O", 0.0095, 0.2636, 0.6287], ["Al", 0.6421, 0.7863, 0.3473], ["O", 0.3666, 0.5937, 0.0046], ["O", 0.0477, 0.9466, 0.1443], ["O", 0.0359, 0.1406, 0.0535], ["O", 0.9516, 0.601, 0.2793], ["Zr", 0.4343, 0.2507, 0.1791], ["O", 0.5171, 0.6917, 0.3542], ["O", 0.3483, 0.0708, 0.0222], ["Zr", 0.7039, 0.3065, 0.3452], ["Zr", 0.5011, 0.6482, 0.8709], ["O", 0.9065, 0.0807, 0.8123], ["O", 0.0275, 0.7011, 0.7215], ["O", 0.3266, 0.224, 0.3416], ["O", 0.1161, 0.4427, 0.2415], ["O", 0.8564, 0.2883, 0.1644]]}, "structure_after_r2scan": {"lattice_angstrom": [[11.054, 0.021, 0.051], [0.021, 11.134, -0.073], [0.051, -0.073, 10.964]], "sites_fractional": [["O", 0.5738, 0.9839, 0.0448], ["O", 0.5211, 0.3377, 0.312], ["O", 0.8408, 0.3589, 0.4666], ["O", 0.2339, 0.2606, 0.1423], ["Al", 0.3003, 0.447, 0.7577], ["Al", 0.958, 0.5773, 0.659], ["Al", 0.019, 0.1772, 0.7664], ["Zr", 0.885, 0.466, 0.1361], ["O", 0.2828, 0.3817, 0.9083], ["O", 0.5247, 0.826, 0.8773], ["N", 0.7889, 0.1357, 0.3665], ["Zr", 0.8355, 0.5578, 0.4251], ["O", 0.6684, 0.8374, 0.1977], ["O", 0.7952, 0.88, 0.6467], ["O", 0.9269, 0.5024, 0.797], ["Zr", 0.9611, 0.085, 0.2417], ["Al", 0.8965, 0.2132, 0.5133], ["O", 0.7005, 0.6583, 0.8208], ["N", 0.8163, 0.0521, 0.1084], ["Al", 0.3873, 0.1698, 0.6695], ["O", 0.1612, 0.9217, 0.6084], ["Al", 0.6664, 0.2692, 0.6494], ["O", 0.6314, 0.2012, 0.1768], ["Al", 0.4251, 0.9649, 0.1112], ["O", 0.2804, 0.6079, 0.2527], ["O", 0.5426, 0.467, 0.8983], ["Al", 0.2299, 0.9577, 0.7625], ["O", 0.2235, 0.1614, 0.5775], ["O", 0.4809, 0.2694, 0.9838], ["O", 0.7464, 0.4779, 0.2827], ["O", 0.7631, 0.7232, 0.422], ["O", 0.3829, 0.824, 0.1491], ["O", 0.7719, 0.1503, 0.6245], ["Al", 0.206, 0.8385, 0.4652], ["O", 0.1072, 0.7608, 0.3625], ["O", 0.4643, 0.0466, 0.2486], ["N", 0.8884, 0.7874, 0.037], ["O", 0.5709, 0.7692, 0.6362], ["O", 0.0342, 0.4635, 0.0241], ["Zr", 0.4426, 0.6663, 0.1823], ["Zr", 0.1838, 0.1925, 0.9801], ["Zr", 0.4276, 0.6912, 0.538], ["O", 0.6351, 0.9379, 0.408], ["Zr", 0.3713, 0.0408, 0.4082], ["O", 0.5803, 0.6706, 0.0504], ["N", 0.8882, 0.9215, 0.3183], ["O", 0.111, 0.688, 0.0998], ["O", 0.192, 0.9922, 0.3915], ["Zr", 0.2156, 0.7022, 0.7299], ["O", 0.6927, 0.2034, 0.9273], ["Zr", 0.6913, 0.8154, 0.0102], ["Al", 0.0646, 0.4454, 0.8583], ["Zr", 0.1385, 0.5755, 0.377], ["O", 0.781, 0.4827, 0.9968], ["O", 0.4577, 0.145, 0.5257], ["O", 0.3515, 0.8222, 0.698], ["O", 0.4315, 0.52, 0.4903], ["Zr", 0.9824, 0.793, 0.2172], ["Al", 0.1208, 0.053, 0.5241], ["O", 0.0601, 0.2891, 0.8702], ["Zr", 0.4246, 0.3477, 0.4676], ["Zr", 0.1992, 0.5343, 0.0888], ["O", 0.3966, 0.4255, 0.1451], ["Al", 0.7258, 0.736, 0.6727], ["O", 0.806, 0.6075, 0.616], ["O", 0.1473, 0.4442, 0.7027], ["O", 0.1467, 0.0895, 0.8137], ["Zr", 0.8107, 0.9662, 0.4757], ["O", 0.9653, 0.0618, 0.5247], ["N", 0.382, 0.038, 0.7694], ["O", 0.2351, 0.6839, 0.5317], ["Zr", 0.9334, 0.9806, 0.9816], ["Al", 0.7724, 0.0111, 0.7509], ["O", 0.7771, 0.9223, 0.8881], ["O", 0.7128, 0.3816, 0.7598], ["Al", 0.7565, 0.2011, 0.0704], ["O", 0.3697, 0.8627, 0.4564], ["O", 0.2077, 0.3909, 0.4509], ["O", 0.3406, 0.3272, 0.6555], ["Al", 0.7714, 0.5104, 0.8387], ["Al", 0.1647, 0.3195, 0.591], ["Zr", 0.5137, 0.0927, 0.8985], ["Al", 0.4167, 0.4256, 0.9881], ["Al", 0.1761, 0.2999, 0.3019], ["Al", 0.4929, 0.8967, 0.7328], ["O", 0.6112, 0.0079, 0.7533], ["O", 0.0056, 0.5472, 0.5085], ["O", 0.1581, 0.582, 0.8837], ["Zr", 0.676, 0.0246, 0.2388], ["Al", 0.6055, 0.3243, 0.8709], ["O", 0.0539, 0.2076, 0.3464], ["O", 0.6092, 0.3294, 0.5162], ["Zr", 0.0389, 0.7225, 0.9271], ["N", 0.1556, 0.8411, 0.8647], ["N", 0.375, 0.5914, 0.7361], ["O", 0.5357, 0.2343, 0.7492], ["O", 0.0135, 0.2592, 0.6257], ["Al", 0.6441, 0.7881, 0.3479], ["O", 0.3668, 0.5927, 0.0056], ["O", 0.0472, 0.9412, 0.1423], ["O", 0.0372, 0.135, 0.0543], ["O", 0.9489, 0.5999, 0.2774], ["Zr", 0.4304, 0.2491, 0.1779], ["O", 0.5175, 0.6962, 0.3539], ["O", 0.3538, 0.0777, 0.0261], ["Zr", 0.7041, 0.3072, 0.3424], ["Zr", 0.4978, 0.6486, 0.8709], ["O", 0.9071, 0.079, 0.8129], ["O", 0.0277, 0.6993, 0.7236], ["O", 0.3241, 0.2249, 0.3419], ["O", 0.1189, 0.4424, 0.2439], ["O", 0.8518, 0.2927, 0.1615]]}, "run_times": ["r²SCAN and HSE06 on the channel's crystal in our DFT code (4 atoms): 11 s on 16 vCPUs (Intel Xeon).", "melt, quench and vibrations of the glass with PET-MAD, 6 runs (112 atoms): 887 to 1,583 s each on 4 vCPUs (AMD EPYC, Intel Xeon).", "r²SCAN relaxation of the glass in our DFT code, 6 runs (112 atoms): 114 to 957 s each on 16 vCPUs (AMD EPYC).", "levels of the glass in our DFT code, once with HSE06 and twice with dielectric-dependent PBE0, 6 runs (112 atoms): 192 to 459 s each on 16 vCPUs (AMD EPYC, Intel Xeon).", "melt and quench of the insulator on the channel with PET-MAD, 10 runs (294 atoms): 659 to 1,315 s each on 16 vCPUs (AMD EPYC, Intel Xeon).", "r²SCAN relaxation of the stack in our DFT code, 10 runs (384 atoms): 292 to 704 s each on 16 vCPUs (AMD EPYC)."]}